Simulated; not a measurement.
{"formula": "ZrAlSb2", "space_group": "Amm2", "property": "Bader charges", "method": {"name": "r²SCAN, with Bader's analysis of the density", "program": "our DFT code", "known_error": "In our tests on over 100 crystals, our DFT code's and VASP's mean charges of an element differed by 0.01 e in the median, and by about 0.3 e at most, in perchlorates, where our DFT code's match a calculation with all the electrons."}, "notes": ["Sites are numbered by element in the order of the structure's list, and are given only where an element's atoms differ by 0.05 e or more.", "A Bader charge is not an oxidation state: in a salt it's usually smaller, and in an alloy it also counts how the atoms share the space.", "Our own script averages the atoms' charges, and gives any maximum of the density on a bond between two like atoms of a non-metal or metalloid to those atoms.", "Electrons between the atoms, as in an electride, count as an atom's unless the density has a maximum there.", "The values leave out spin–orbit coupling."], "structure": {"cell": {"a": 4.135, "b": 3.952, "c": 11.255}, "sites": [["Zr", "2a", 0, 0, 0], ["Al", "2b", 0.5, 0, 0.1854], ["Sb", "2a", 0, 0, 0.7088], ["Sb", "2b", 0.5, 0, 0.4231]], "relaxed_in": "r²SCAN", "starting_structure": "a calculated one from the Alexandria database"}, "values": {"mean_charges_e": {"Zr": 1.38, "Al": 0.95, "Sb": -1.17}, "charges_of_unlike_sites_e": {"Sb1": -1.14, "Sb2": -1.19}, "mean_basin_volumes_Å3": {"Zr": 16.0, "Al": 12.7, "Sb": 31.6}}, "ground_state": {"method": "r²SCAN", "program": "our DFT code", "energy_above_hull_meV_per_atom": 62, "magnetic_order": "none"}, "run_times": {"this_property": ["Our DFT code, r²SCAN single point with Bader charges (4 atoms, 2,304 k-points): 36 s on 4 vCPUs (AMD EPYC)."]}}